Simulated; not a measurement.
{"formula": "Th3As4", "space_group": "I-43d", "property": "large polarons", "method": {"name": "r²SCAN+rVV10, by Fröhlich's model and Feynman's solution of it, from the band masses, the Born charges and the vibrations at Γ, with the response to a field in r²SCAN", "program": "dft", "known_error": "In our tests on six simple semiconductors and halides, the electrons' coupling lay within 20% of the value that follows from measurements in five (listed by Devreese, arXiv:cond-mat/0004497) and was half of it in CuCl (whose measured phonon we took from memory), and holes, edges of d or f bands and compounds of Pb, Bi or Po weren't tested."}, "notes": ["Spin–orbit coupling is left out. Where an edge is made of the levels of Th or As, other than s levels, it can change that carrier's mass severalfold, and the other values change with the mass.", "Masses are in electron masses, at the polar phonons' energy from each band edge, and α is the Fröhlich coupling. The model leaves out short-range forces, which can trap a carrier whatever its α.", "Here k is in the reciprocal vectors of the cell that is given.", "The remaining notes are on the crystal's structure and ground state.", "With spin–orbit coupling a gap in r²SCAN+rVV10 is usually too narrow, so it needn't be nearer the real one than the gap without."], "caution": "Some of these results are doubtful; see the notes after them.", "values": {"electron_frohlich_coupling": 0.264, "electron_polaron_binding_meV": 6.6, "electron_polaron_mass_m_e": 0.33, "hole_frohlich_coupling": 0.41, "hole_polaron_binding_meV": 10, "hole_polaron_mass_m_e": 0.74, "mean_longitudinal_polar_phonon_meV": 25}, "structure": {"cell": {"a": 8.872}, "sites": [["Th", "12a", 0.375, 0, 0.25], ["As", "16c", 0.0782, 0.0782, 0.0782]], "relaxed_in": "r²SCAN+rVV10", "starting_structure": "a calculated one from the Materials Project"}, "ground_state": {"method": "r²SCAN+rVV10", "program": "dft", "energy_above_hull_meV_per_atom": 0, "magnetic_order": "none"}, "notes_on_the_results": {"notes": ["ε∞ is 19.94 and ε₀ is 33.3, and 1/ε∞ − 1/ε₀, as a mean over directions, is 0.0201. The longitudinal polar modes that screen most lie at about 25 meV.", "Electrons, at Γ: the conductivity mass is 0.32, and α uses ⟨√m⟩² = 0.31, over 2 bands. Summed over the polar modes, α is 0.26, and with a mean phonon of 25 meV the length √(ħ/2mω) is 22.1 Å. The polaron is bound by 6.6 meV, and its mass is 0.33.", "Holes, at a point near k = (0.38, 0, 0): the conductivity mass is 0.69, and α uses ⟨√m⟩² = 0.76, over 2 bands. Summed over the polar modes, α is 0.41, and with a mean phonon of 25 meV the length √(ħ/2mω) is 14.2 Å. The polaron is bound by 10.3 meV, and its mass is 0.74. With the band's anisotropy, the coupling is taken to add to the polaron's mass as α = 0.47 would in a round band. By direction and band, the masses run from about 0.19 to 3.1 or more, so one mass stands for them only roughly. Another valley at H, 0.05 eV further from the gap, is left out.", "With so narrow a calculated gap, ε∞ and a light band's mass can be far off, and the polarons' values with them.", "The remaining notes are on the crystal's structure and ground state.", "At its size, the gap in r²SCAN+rVV10 is typically 20 to 40% too narrow, by our tests, and can be under half the real one."]}, "run_times": {"this_property": ["r²SCAN+rVV10 finite-difference Γ-point phonons with their ground state (14 atoms, 5×5×5 k-mesh): 89 s on 16 vCPUs (AMD EPYC).", "r²SCAN DFPT permittivity and Born charges with their ground state (14 atoms, 5×5×5 k-mesh, further k-points of its own for the field's response): 34 s on 16 vCPUs (AMD EPYC).", "r²SCAN+rVV10 single point with band energies, 2 runs (14 atoms, 4×4×4 k-mesh): 19 s (bands at 50 k-points) and 25 s (bands at 49 k-points) on 16 vCPUs (AMD EPYC).", "r²SCAN+rVV10 single point with band energies, 3 runs (14 atoms, 4×4×4 k-mesh): from 13 s (bands at 1 k-point) to 15 s (bands at 2 k-points) on 4 vCPUs (AMD EPYC), summing to 41 s.", "Together these used 47 vCPU-minutes."]}}